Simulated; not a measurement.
{"formula": "Cd7ZnTe8", "space_group": "F-43m", "property": "point defect", "of": {"defect": "Te on Cd's site", "site": ["Cd", "4a", 0, 0, 0]}, "method": {"name": "r²SCAN+rVV10 supercell at one k-point, searched from several starting structures in PBEsol, corrected for its size, and set against HSE06's band edges", "program": "VASP 6.6.1, with our DFT code for the band edges and the permittivity, and pydefect 0.10.1 for the correction", "known_error": "This sort of defect wasn't checked systematically, but donors' levels deeper than 0.1 eV were 0.4 eV from measured ones on average, and anion vacancies' 0.6 eV; formation energies were 0.5 eV off for Schottky and Frenkel pairs, nearly all in halides, and a like calculation of neutral oxygen vacancies was 0.8 eV off."}, "notes": ["The remaining notes are on the crystal's structure and ground state.", "Without spin–orbit coupling, a narrow gap in r²SCAN+rVV10 of a compound of Sb, Te, Hg or Tl can be too wide as well as too narrow.", "With spin–orbit coupling a gap in r²SCAN+rVV10 is usually too narrow, so it needn't be nearer the real one than the gap without."], "caution": "Some of these results are doubtful; see the notes after them.", "values": {"host_band_gap_eV": 1.61, "stable_charges": [2, 1, 0], "further_charges_may_be_stable": true, "transition_levels": [{"charges": "+2/+1", "above_valence_band_eV": 0.15, "below_conduction_band_eV": 1.45}, {"charges": "+1/0", "above_valence_band_eV": 0.57, "below_conduction_band_eV": 1.04}], "formation_energy_with_fermi_level_at_valence_band_top_eV": {"+2": 0.78, "+1": 0.94, "0": 1.51}, "formation_energy_with_fermi_level_in_mid_gap_eV": 1.51, "growth_for_these_energies": {"favours_the_defect": "most", "chemical_potentials_from_elements_at_0_K_eV": {"Te": 0.0, "Cd": -1.03}, "in_equilibrium_with": ["the phases into which the crystal would decompose, in its place", "elemental Te", "solid ZnTe from the Materials Project"]}, "opposite_growth": {"chemical_potentials_from_elements_at_0_K_eV": {"Te": -1.03, "Cd": 0.0}, "in_equilibrium_with": ["the phases into which the crystal would decompose, in its place", "elemental Cd", "solid ZnTe from the Materials Project"], "adds_to_formation_energy_eV": 2.07}, "unpaired_electrons": {"+2": 0, "+1": 1, "0": 0}, "capture_of_a_carrier": {"charge_before": 1, "captures": "electron", "zero_phonon_line_eV": 1.04, "relaxation_energy_eV": 0.32, "mean_phonon_energy_meV": 14, "huang_rhys_factor": 22.4, "classical_barrier_to_nonradiative_capture_eV": 0.4, "emission_peak_if_radiative_eV": 0.72, "emission_width_at_300_K_eV": 0.31}}, "structure": {"cell": {"a": 12.924}, "sites": [["Cd", "4a", 0, 0, 0], ["Cd", "24g", 0.0015, 0.25, 0.25], ["Zn", "4b", 0.5, 0.5, 0.5], ["Te", "16e", 0.3804, 0.3804, 0.3804], ["Te", "16e", 0.8749, 0.8749, 0.8749]], "relaxed_in": "r²SCAN+rVV10", "starting_structure": "an ordered model of a disordered alloy, made by putting other elements into a structure from the Materials Project or the Crystallography Open Database and relaxing it with the learned potential PET-OMat"}, "ground_state": {"method": "r²SCAN+rVV10", "program": "our DFT code", "energy_above_hull_meV_per_atom": 7, "magnetic_order": "none"}, "notes_on_the_results": {"notes": ["Charges from +4 to 0 were calculated, in a supercell of 64 atoms whose images lie 12.9 Å apart. There, at one mean-value k-point, away from Γ, VASP relaxed 18 defect structures with PBEsol, and then, with r²SCAN+rVV10, the best at each charge that the defect held. A relaxation stops, often at its first step in the second functional, once it is predicted to gain under 4 meV more in the first or 8 meV in the second, and that gain is counted. One that runs out of steps may have up to 50 meV left. The size correction (after Kumagai and Oba) uses a static permittivity of 10.5. Of two sites it is on the one that is lowest at a charge of +4, by 0.05 eV in PBEsol. Its other charges were started only there, and on another site its levels may differ.", "Aligned by the mean electrostatic potential, HSE06's valence-band top lies 0.22 eV below r²SCAN+rVV10's, and its conduction-band bottom 0.20 eV above r²SCAN+rVV10's, whose gap is 1.18 eV with the supercell's settings. These values leave out spin–orbit coupling, which narrows the ground state's gap by 0.26 eV. Unless it is said below, a deep level stays put while those edges move, so its depth changes by that edge's shift.", "At a charge of +2, it has 4 Te at 2.88 to 2.97 Å, where Cd had 4 Te at 2.80 Å. At a charge of +1, with one unpaired electron and 79% of the atoms' spin on two Te, it has 4 Te at 2.92 to 3.35 Å, where Cd had 4 Te at 2.80 Å, and lies 0.8 Å off the site. At a charge of 0, it has 3 Te at 2.92 Å, where Cd had 4 Te at 2.80 Å, and lies 1.1 Å off the site.", "These energies put the crystal 7 meV per atom above its competing phases of other formulas, which is within the functional's error, so it is taken as level with them, which narrows the chemical potentials' range or fixes them.", "At a charge of +1 the defect can capture an electron from the conduction-band bottom, which frees 1.04 eV. The atoms then move, by 5.0 amu^½ Å in mass-weighted distance, and give 0.32 eV to phonons, so the emission peaks at 0.72 eV. Of that relaxation, 0.05 eV is the correction for the cell's size, mostly for the ions' polarisation beyond it. The motion and its forces are only those within the cell. By the forces that set off that motion, the phonons' mean energy is 14 meV, and so the Huang–Rhys factor is 22. That makes the band 0.16 eV wide at half its height in the cold, and 0.31 eV at 300 K. The two states' parabolas cross 0.40 eV up, which is the classical barrier to capture without light. Any error in HSE06's gap passes into these energies. Stiff modes rule the phonons' mean energy, so the Huang–Rhys factor is a lower bound. In our tests in GaN, this method's emission peaks were 0.15 to 0.9 eV too low.", "No run was made at a negative charge, since the search stops where PBEsol shows no level of the defect's own for more electrons, so such a state isn't ruled out. That near the valence-band top, and at so high a charge, (+2/+1) may not lie in the gap at all, given the error of the correction for the cell's size.", "The level (+2/+1) lies inside r²SCAN's own valence band, and would leave the gap if it moved with that edge to HSE06's. Places off the site weren't searched at a charge of +4, and so small an ion may lie lower at one. Only the nearest neighbours are listed, so longer bonds may be left out.", "The remaining notes are on the crystal's structure and ground state.", "The ground state's band edges weren't searched for again with spin–orbit coupling, so its gap with that may be too wide."]}, "run_times": {"this_property": ["Our DFT code, r²SCAN single point, 2 runs (16 atoms): 9 s (16 k-points) and 15 s (4×4×4 k-mesh) on 4 vCPUs (AMD EPYC).", "Our DFT code, r²SCAN single point with band energies, 3 runs (16 atoms): from 8 s (16 k-points, bands at 2 k-points) to 26 s (16 k-points, bands at 22 k-points) on 4 vCPUs (AMD EPYC), summing to 53 s.", "Our DFT code, HSE06 single point (16 atoms, 3×3×3 k-mesh): 67 s on 16 vCPUs (AMD EPYC).", "Our DFT code, r²SCAN DFPT Γ-point phonons, permittivity and Born charges with their ground state (16 atoms, 4×4×4 k-mesh, 4×4×4 k-mesh for the density and further k-points of its own for the field's response): 3.0 min on 16 vCPUs (AMD EPYC).", "pydefect, finite-size charge corrections, 16 runs: 2 to 3 s each on 4 vCPUs, summing to 34 s.", "Its runs, timed or not, include those on the perfect crystal, and any on an element, but not those behind its hull of competing phases."]}}